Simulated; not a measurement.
{"material": "amorphous Ca₂Y₂O₅ on GaN", "family": "amorphous insulators on GaN and silicon carbide", "design": {"channel": "GaN", "host": "Y", "guest": "Ca", "share": 0.5, "nitrogen": 0}, "what": "one periodic stack of amorphous Ca₂Y₂O₅ and GaN(0001), with two interfaces", "formula": "Ca24Ga120Y24H18N120O69", "method": "Quenched from the melt with the learned potential PET-MAD, and partly relaxed in r²SCAN with the channel's inner planes held. The barriers use this stack's line-up, HSE06 edges for the channel, and dielectric-dependent PBE0 edges for the vibrating glass. The channel is two mirrored halves, whose backs are capped with hydrogen and face each other across a gap.", "check_against_measurements": {"summary": "Barriers for holes were compared with 18 photoemission values from three groups, mostly of simple oxides on GaN. A change of insulator within one group's values was 0.63 eV off, against 1.03 eV for predicting no change, but among the metal oxides alone it was hardly better than predicting no change. Barriers for electrons failed the same check (1.6 eV off, no better than no change), and oxynitrides, the interface's own dipole and the other properties are unchecked.", "properties": {"barrier for holes": {"bar": "missed, with an error in a change of 0.63 eV, where 0.5 was allowed and predicting no change gives 1.03", "least_change_taken_as_resolved": "0.65 eV"}}, "failed": {"barrier for electrons": "an error in a change of 1.63 eV, against a bar of 0.50 and 1.60 for predicting no change"}}, "known_limit": "Against 12 measured cases on GaN and SiC, ten of this method's conduction edges were within about 0.8 eV, as often high as low. MgO's was about 3 eV too low, and that of an oxide of Al and Ti 1.5 eV too high. So a change in the barrier for electrons between insulators was no better than predicting none.", "caveats": ["By our own rule, a cell is partly crystallised if its cations' strongest Bragg peak is over half a perfect crystal's. Glassy ones have 0.15 to 0.4 of it, and some lie between.", "The hybrid's gaps of these glasses can miss those of real films by about 2 eV either way. Silica's is 9.9 eV against a measured 8.9 (Afanas'ev and Stesmans, 2000), and MgO's barriers on GaN are 2.3 eV for holes and 0.1 for electrons, against a measured 1.2 and 2.8 (Supardan and colleagues, 2019)."], "quench_ps": 13.8, "partly_crystallised": false, "strongest_bragg_peak_of_the_cations": 0.251, "barriers_ev": {"electrons": 1.537, "holes": 0.638}, "r2scan_gap_at_one_k_point_ev": 1.65, "largest_force_left_ev_angstrom": 0.114, "structure_from_learned_potential": {"lattice_angstrom": [[9.567, 5.524, 0.0], [-9.567, 5.524, 0.0], [0.0, 0.0, 51.309]], "sites_fractional": [["Ga", 0.0063, 0.494, 0.5515], ["Ga", 0.1545, 0.8257, 0.5495], ["Ga", 0.0046, 0.0049, 0.5475], ["Ga", 0.1603, 0.3268, 0.5481], ["Ga", 0.3386, 0.6709, 0.5503], ["Ga", 0.3454, 0.1705, 0.548], ["Ga", 0.4964, 0.502, 0.5384], ["Ga", 0.6698, 0.8314, 0.5465], ["Ga", 0.4894, 0.9885, 0.5479], ["Ga", 0.6699, 0.3344, 0.5387], ["Ga", 0.8283, 0.659, 0.5485], ["Ga", 0.823, 0.1596, 0.5474], ["N", 0.1681, 0.6645, 0.5364], ["N", 0.3259, 0.995, 0.5354], ["N", 0.1756, 0.1682, 0.5348], ["N", 0.3275, 0.4985, 0.5348], ["N", 0.5026, 0.8317, 0.5344], ["N", 0.5038, 0.3377, 0.5323], ["N", 0.6675, 0.6635, 0.5329], ["N", 0.835, 0.9996, 0.5342], ["N", 0.6548, 0.1603, 0.5337], ["N", 0.8406, 0.4994, 0.535], ["N", 0.9915, 0.8294, 0.5351], ["N", 0.9939, 0.3263, 0.5349], ["Ga", 0.1671, 0.6667, 0.4979], ["Ga", 0.3316, 0.9985, 0.4972], ["Ga", 0.1675, 0.1668, 0.4968], ["Ga", 0.3291, 0.5002, 0.4958], ["Ga", 0.4998, 0.8326, 0.4967], ["Ga", 0.4984, 0.3318, 0.494], ["Ga", 0.6696, 0.6689, 0.4951], ["Ga", 0.8344, 0.0003, 0.4965], ["Ga", 0.6653, 0.1629, 0.4954], ["Ga", 0.8381, 0.5033, 0.496], ["Ga", 0.9999, 0.8338, 0.4971], ["Ga", 0.9988, 0.3329, 0.4971], ["N", 0.0, 0.5, 0.4837], ["N", 0.1667, 0.8333, 0.4837], ["N", 0.0, 0.0, 0.4837], ["N", 0.1667, 0.3333, 0.4837], ["N", 0.3333, 0.6667, 0.4837], ["N", 0.3333, 0.1667, 0.4837], ["N", 0.5, 0.5, 0.4837], ["N", 0.6667, 0.8333, 0.4837], ["N", 0.5, 0.0, 0.4837], ["N", 0.6667, 0.3333, 0.4837], ["N", 0.8333, 0.6667, 0.4837], ["N", 0.8333, 0.1667, 0.4837], ["Ga", 0.0, 0.5, 0.4456], ["Ga", 0.1667, 0.8333, 0.4456], ["Ga", 0.0, 0.0, 0.4456], ["Ga", 0.1667, 0.3333, 0.4456], ["Ga", 0.3333, 0.6667, 0.4456], ["Ga", 0.3333, 0.1667, 0.4456], ["Ga", 0.5, 0.5, 0.4456], ["Ga", 0.6667, 0.8333, 0.4456], ["Ga", 0.5, 0.0, 0.4456], ["Ga", 0.6667, 0.3333, 0.4456], ["Ga", 0.8333, 0.6667, 0.4456], ["Ga", 0.8333, 0.1667, 0.4456], ["N", 0.1667, 0.6667, 0.4331], ["N", 0.3333, 1.0, 0.4331], ["N", 0.1667, 0.1667, 0.4331], ["N", 0.3333, 0.5, 0.4331], ["N", 0.5, 0.8333, 0.4331], ["N", 0.5, 0.3333, 0.4331], ["N", 0.6667, 0.6667, 0.4331], ["N", 0.8333, 1.0, 0.4331], ["N", 0.6667, 0.1667, 0.4331], ["N", 0.8333, 0.5, 0.4331], ["N", 0.0, 0.8333, 0.4331], ["N", 1.0, 0.3333, 0.4331], ["Ga", 0.1667, 0.6667, 0.395], ["Ga", 0.3333, 1.0, 0.395], ["Ga", 0.1667, 0.1667, 0.395], ["Ga", 0.3333, 0.5, 0.395], ["Ga", 0.5, 0.8333, 0.395], ["Ga", 0.5, 0.3333, 0.395], ["Ga", 0.6667, 0.6667, 0.395], ["Ga", 0.8333, 1.0, 0.395], ["Ga", 0.6667, 0.1667, 0.395], ["Ga", 0.8333, 0.5, 0.395], ["Ga", 0.0, 0.8333, 0.395], ["Ga", 1.0, 0.3333, 0.395], ["N", 0.0, 0.5, 0.3825], ["N", 0.1667, 0.8333, 0.3825], ["N", 0.0, 0.0, 0.3825], ["N", 0.1667, 0.3333, 0.3825], ["N", 0.3333, 0.6667, 0.3825], ["N", 0.3333, 0.1667, 0.3825], ["N", 0.5, 0.5, 0.3825], ["N", 0.6667, 0.8333, 0.3825], ["N", 0.5, 0.0, 0.3825], ["N", 0.6667, 0.3333, 0.3825], ["N", 0.8333, 0.6667, 0.3825], ["N", 0.8333, 0.1667, 0.3825], ["Ga", 0.0, 0.5, 0.3444], ["Ga", 0.1667, 0.8333, 0.3444], ["Ga", 0.0, 0.0, 0.3444], ["Ga", 0.1667, 0.3333, 0.3444], ["Ga", 0.3333, 0.6667, 0.3444], ["Ga", 0.3333, 0.1667, 0.3444], ["Ga", 0.5, 0.5, 0.3444], ["Ga", 0.6667, 0.8333, 0.3444], ["Ga", 0.5, 0.0, 0.3444], ["Ga", 0.6667, 0.3333, 0.3444], ["Ga", 0.8333, 0.6667, 0.3444], ["Ga", 0.8333, 0.1667, 0.3444], ["N", 0.1667, 0.6667, 0.3319], ["N", 0.3333, 1.0, 0.3319], ["N", 0.1667, 0.1667, 0.3319], ["N", 0.3333, 0.5, 0.3319], ["N", 0.5, 0.8333, 0.3319], ["N", 0.5, 0.3333, 0.3319], ["N", 0.6667, 0.6667, 0.3319], ["N", 0.8333, 1.0, 0.3319], ["N", 0.6667, 0.1667, 0.3319], ["N", 0.8333, 0.5, 0.3319], ["N", 0.0, 0.8333, 0.3319], ["N", 1.0, 0.3333, 0.3319], ["H", 0.3333, 1.0, 0.312], ["H", 0.1667, 0.1667, 0.312], ["H", 0.3333, 0.5, 0.312], ["H", 0.5, 0.8333, 0.312], ["H", 0.6667, 0.6667, 0.312], ["H", 0.6667, 0.1667, 0.312], ["H", 0.8333, 0.5, 0.312], ["H", 0.0, 0.8333, 0.312], ["H", 1.0, 0.3333, 0.312], ["Ga", 0.0067, 0.5048, 0.9983], ["Ga", 0.1672, 0.834, 0.0083], ["Ga", 0.008, 0.0027, 0.0001], ["Ga", 0.1625, 0.3311, 0.9998], ["Ga", 0.3397, 0.6678, 0.9978], ["Ga", 0.3369, 0.1749, 0.0003], ["Ga", 0.5017, 0.5004, 0.0064], ["Ga", 0.6759, 0.837, 0.9979], ["Ga", 0.498, 0.9993, 0.9982], ["Ga", 0.6747, 0.3397, 0.9986], ["Ga", 0.8356, 0.6651, 0.999], ["Ga", 0.8302, 0.1664, 0.9971], ["N", 0.1748, 0.6693, 0.0128], ["N", 0.3345, 0.0044, 0.0126], ["N", 0.1699, 0.1701, 0.0132], ["N", 0.3326, 0.4991, 0.0124], ["N", 0.5056, 0.8357, 0.0109], ["N", 0.5071, 0.3365, 0.0134], ["N", 0.6699, 0.6682, 0.0124], ["N", 0.8397, 0.0038, 0.0115], ["N", 0.6631, 0.1665, 0.0115], ["N", 0.8402, 0.5028, 0.0123], ["N", 0.9988, 0.8322, 0.0138], ["N", 0.9971, 0.3342, 0.0117], ["Ga", 0.1673, 0.6641, 0.0512], ["Ga", 0.3363, 0.0028, 0.0513], ["Ga", 0.1668, 0.1672, 0.0507], ["Ga", 0.3315, 0.4997, 0.051], ["Ga", 0.5012, 0.834, 0.0494], ["Ga", 0.5017, 0.3326, 0.0514], ["Ga", 0.6689, 0.669, 0.0509], ["Ga", 0.8341, 0.0014, 0.0497], ["Ga", 0.6668, 0.1668, 0.0496], ["Ga", 0.8343, 0.5001, 0.0501], ["Ga", 0.9977, 0.8333, 0.0517], ["Ga", 0.9984, 0.3326, 0.0497], ["N", 0.0, 0.5, 0.0631], ["N", 0.1667, 0.8333, 0.0631], ["N", 0.0, 0.0, 0.0631], ["N", 0.1667, 0.3333, 0.0631], ["N", 0.3333, 0.6667, 0.0631], ["N", 0.3333, 0.1667, 0.0631], ["N", 0.5, 0.5, 0.0631], ["N", 0.6667, 0.8333, 0.0631], ["N", 0.5, 0.0, 0.0631], ["N", 0.6667, 0.3333, 0.0631], ["N", 0.8333, 0.6667, 0.0631], ["N", 0.8333, 0.1667, 0.0631], ["Ga", 0.0, 0.5, 0.1012], ["Ga", 0.1667, 0.8333, 0.1012], ["Ga", 0.0, 0.0, 0.1012], ["Ga", 0.1667, 0.3333, 0.1012], ["Ga", 0.3333, 0.6667, 0.1012], ["Ga", 0.3333, 0.1667, 0.1012], ["Ga", 0.5, 0.5, 0.1012], ["Ga", 0.6667, 0.8333, 0.1012], ["Ga", 0.5, 0.0, 0.1012], ["Ga", 0.6667, 0.3333, 0.1012], ["Ga", 0.8333, 0.6667, 0.1012], ["Ga", 0.8333, 0.1667, 0.1012], ["N", 0.1667, 0.6667, 0.1137], ["N", 0.3333, 1.0, 0.1137], ["N", 0.1667, 0.1667, 0.1137], ["N", 0.3333, 0.5, 0.1137], ["N", 0.5, 0.8333, 0.1137], ["N", 0.5, 0.3333, 0.1137], ["N", 0.6667, 0.6667, 0.1137], ["N", 0.8333, 1.0, 0.1137], ["N", 0.6667, 0.1667, 0.1137], ["N", 0.8333, 0.5, 0.1137], ["N", 0.0, 0.8333, 0.1137], ["N", 1.0, 0.3333, 0.1137], ["Ga", 0.1667, 0.6667, 0.1519], ["Ga", 0.3333, 1.0, 0.1519], ["Ga", 0.1667, 0.1667, 0.1519], ["Ga", 0.3333, 0.5, 0.1519], ["Ga", 0.5, 0.8333, 0.1519], ["Ga", 0.5, 0.3333, 0.1519], ["Ga", 0.6667, 0.6667, 0.1519], ["Ga", 0.8333, 1.0, 0.1519], ["Ga", 0.6667, 0.1667, 0.1519], ["Ga", 0.8333, 0.5, 0.1519], ["Ga", 0.0, 0.8333, 0.1519], ["Ga", 1.0, 0.3333, 0.1519], ["N", 0.0, 0.5, 0.1643], ["N", 0.1667, 0.8333, 0.1643], ["N", 0.0, 0.0, 0.1643], ["N", 0.1667, 0.3333, 0.1643], ["N", 0.3333, 0.6667, 0.1643], ["N", 0.3333, 0.1667, 0.1643], ["N", 0.5, 0.5, 0.1643], ["N", 0.6667, 0.8333, 0.1643], ["N", 0.5, 0.0, 0.1643], ["N", 0.6667, 0.3333, 0.1643], ["N", 0.8333, 0.6667, 0.1643], ["N", 0.8333, 0.1667, 0.1643], ["Ga", 0.0, 0.5, 0.2025], ["Ga", 0.1667, 0.8333, 0.2025], ["Ga", 0.0, 0.0, 0.2025], ["Ga", 0.1667, 0.3333, 0.2025], ["Ga", 0.3333, 0.6667, 0.2025], ["Ga", 0.3333, 0.1667, 0.2025], ["Ga", 0.5, 0.5, 0.2025], ["Ga", 0.6667, 0.8333, 0.2025], ["Ga", 0.5, 0.0, 0.2025], ["Ga", 0.6667, 0.3333, 0.2025], ["Ga", 0.8333, 0.6667, 0.2025], ["Ga", 0.8333, 0.1667, 0.2025], ["N", 0.1667, 0.6667, 0.2149], ["N", 0.3333, 1.0, 0.2149], ["N", 0.1667, 0.1667, 0.2149], ["N", 0.3333, 0.5, 0.2149], ["N", 0.5, 0.8333, 0.2149], ["N", 0.5, 0.3333, 0.2149], ["N", 0.6667, 0.6667, 0.2149], ["N", 0.8333, 1.0, 0.2149], ["N", 0.6667, 0.1667, 0.2149], ["N", 0.8333, 0.5, 0.2149], ["N", 0.0, 0.8333, 0.2149], ["N", 1.0, 0.3333, 0.2149], ["H", 0.3333, 1.0, 0.2348], ["H", 0.1667, 0.1667, 0.2348], ["H", 0.3333, 0.5, 0.2348], ["H", 0.5, 0.8333, 0.2348], ["H", 0.6667, 0.6667, 0.2348], ["H", 0.6667, 0.1667, 0.2348], ["H", 0.8333, 0.5, 0.2348], ["H", 0.0, 0.8333, 0.2348], ["H", 1.0, 0.3333, 0.2348], ["O", 0.2544, 0.0446, 0.7455], ["O", 0.8666, 0.8168, 0.8557], ["Ca", 0.6477, 0.2622, 0.6591], ["O", 0.5723, 0.9284, 0.8142], ["Y", 0.8274, 0.1606, 0.9225], ["O", 0.1524, 0.3152, 0.5832], ["O", 0.6462, 0.1998, 0.907], ["Ca", 0.2236, 0.5069, 0.6088], ["O", 0.1098, 0.8068, 0.5844], ["O", 0.1116, 0.1, 0.8656], ["Y", 0.8859, 0.6707, 0.8293], ["O", 0.7842, 0.9481, 0.625], ["O", 0.6698, 0.6305, 0.8083], ["O", 0.4585, 0.9609, 0.5834], ["Y", 0.175, 0.1324, 0.8221], ["O", 0.0841, 0.1843, 0.6386], ["O", 0.6439, 0.9519, 0.706], ["Y", 0.7051, 0.9853, 0.6639], ["O", 0.149, 0.3215, 0.9644], ["Ca", 0.1044, 0.0521, 0.7184], ["Ca", 0.361, 0.3702, 0.6626], ["O", 0.0983, 0.7529, 0.8406], ["O", 0.8789, 0.183, 0.8693], ["Y", 0.8817, 0.8542, 0.941], ["Ca", 0.9591, 0.6989, 0.7121], ["O", 0.3312, 0.7821, 0.7061], ["Ca", 0.348, 0.1899, 0.8785], ["O", 0.6988, 0.8311, 0.9629], ["O", 0.8241, 0.464, 0.7281], ["Ca", 0.9306, 0.5749, 0.6131], ["O", 0.2532, 0.3623, 0.9132], ["O", 0.8513, 0.6769, 0.9642], ["O", 0.9255, 0.6587, 0.7854], ["O", 0.3796, 0.4083, 0.6201], ["Ca", 0.495, 0.812, 0.7355], ["O", 0.9727, 0.0662, 0.9163], ["O", 0.3505, 0.0044, 0.8639], ["Ca", 0.5802, 0.4544, 0.6027], ["O", 0.2622, 0.022, 0.8018], ["O", 0.6717, 0.8223, 0.7631], ["Y", 0.2342, 0.1979, 0.6061], ["O", 0.7336, 0.6631, 0.71], ["O", 0.8114, 0.218, 0.7708], ["O", 0.0183, 0.779, 0.9182], ["Ca", 0.524, 0.831, 0.9408], ["O", 0.5322, 0.4218, 0.75], ["Ca", 0.813, 0.3396, 0.8751], ["O", 0.2444, 0.0332, 0.6299], ["O", 0.2127, 0.6914, 0.6344], ["Y", 0.0791, 0.9763, 0.6595], ["O", 0.2105, 0.2474, 0.7855], ["Y", 0.0704, 0.8839, 0.776], ["Y", 0.7145, 0.8466, 0.8038], ["Ca", 0.7207, 0.6475, 0.7584], ["O", 0.0449, 0.541, 0.9635], ["O", 0.3425, 0.8074, 0.914], ["O", 0.5687, 0.0338, 0.6354], ["Y", 0.1887, 0.1807, 0.9393], ["Y", 0.1799, 0.4876, 0.9383], ["O", 0.3622, 0.2102, 0.9657], ["Ca", 0.102, 0.8732, 0.8753], ["O", 0.9807, 0.3913, 0.9109], ["O", 0.9532, 0.8486, 0.7419], ["O", 0.4203, 0.2251, 0.5814], ["Ca", 0.1061, 0.297, 0.881], ["O", 0.9566, 0.975, 0.7987], ["O", 0.7614, 0.1274, 0.5808], ["O", 0.0184, 0.0291, 0.5833], ["O", 0.4522, 0.9815, 0.9626], ["Ca", 0.9352, 0.1674, 0.6061], ["O", 0.5795, 0.2719, 0.7926], ["Ca", 0.7106, 0.6854, 0.6655], ["Y", 0.3805, 0.2251, 0.7688], ["Y", 0.8718, 0.8367, 0.6027], ["O", 0.8244, 0.2153, 0.6741], ["O", 0.3739, 0.681, 0.5852], ["O", 0.9118, 0.7583, 0.6392], ["Y", 0.5202, 0.1835, 0.9431], ["O", 0.22, 0.4603, 0.6735], ["Ca", 0.877, 0.5266, 0.9396], ["O", 0.5333, 0.7512, 0.6518], ["Ca", 0.7541, 0.1835, 0.7182], ["O", 0.6831, 0.3606, 0.9631], ["Ca", 0.6078, 0.1739, 0.5996], ["O", 0.2032, 0.1817, 0.685], ["O", 0.0168, 0.4794, 0.5864], ["Ca", 0.3177, 0.8912, 0.8276], ["O", 0.4844, 0.9941, 0.7507], ["Y", 0.5677, 0.8569, 0.6081], ["O", 0.8881, 0.9601, 0.6792], ["O", 0.7102, 0.378, 0.6205], ["Ca", 0.8019, 0.9011, 0.72], ["Ca", 0.5037, 0.9759, 0.8877], ["O", 0.7513, 0.4559, 0.8455], ["O", 0.3465, 0.6526, 0.9627], ["Ca", 0.9899, 0.1734, 0.768], ["Y", 0.0429, 0.2457, 0.679], ["O", 0.5532, 0.1936, 0.7026], ["Y", 0.322, 0.6819, 0.669], ["O", 0.0504, 0.9929, 0.9656], ["O", 0.9674, 0.1558, 0.7249], ["Y", 0.6023, 0.0852, 0.7845], ["O", 0.3087, 0.0763, 0.9195], ["O", 0.373, 0.3015, 0.8404], ["O", 0.7939, 0.6229, 0.5836], ["O", 0.6834, 0.9412, 0.9048], ["Y", 0.5714, 0.411, 0.8221], ["Y", 0.3638, 0.9918, 0.7134], ["Y", 0.8648, 0.9836, 0.8769], ["Y", 0.2259, 0.8657, 0.9363], ["O", 0.6801, 0.7998, 0.5809], ["O", 0.1403, 0.8972, 0.6939], ["Y", 0.6212, 0.4202, 0.712], ["Ca", 0.8174, 0.425, 0.7701], ["O", 0.5901, 0.4449, 0.6705], ["Y", 0.2775, 0.8784, 0.6113], ["O", 0.7954, 0.1512, 0.9625]]}, "structure_after_r2scan": {"lattice_angstrom": [[9.567, 5.524, 0.0], [-9.567, 5.524, 0.0], [0.0, 0.0, 51.309]], "sites_fractional": [["Ga", 0.0065, 0.4949, 0.5513], ["Ga", 0.1557, 0.826, 0.5498], ["Ga", 0.0036, 0.0042, 0.5477], ["Ga", 0.1598, 0.3265, 0.5483], ["Ga", 0.3377, 0.6691, 0.55], ["Ga", 0.3439, 0.1692, 0.5481], ["Ga", 0.4969, 0.502, 0.539], ["Ga", 0.6683, 0.8313, 0.5465], ["Ga", 0.4889, 0.9876, 0.5478], ["Ga", 0.6696, 0.3336, 0.5391], ["Ga", 0.8279, 0.659, 0.5485], ["Ga", 0.8242, 0.1618, 0.5471], ["N", 0.1683, 0.6652, 0.5362], ["N", 0.3261, 0.995, 0.5354], ["N", 0.1745, 0.1675, 0.535], ["N", 0.327, 0.4969, 0.5347], ["N", 0.5015, 0.8309, 0.5342], ["N", 0.5029, 0.3367, 0.5326], ["N", 0.6674, 0.6639, 0.533], ["N", 0.8345, 0.0001, 0.5343], ["N", 0.6543, 0.1594, 0.5335], ["N", 0.84, 0.4994, 0.535], ["N", 0.9919, 0.8295, 0.5354], ["N", 0.9949, 0.3278, 0.5347], ["Ga", 0.167, 0.6669, 0.498], ["Ga", 0.3314, 0.9983, 0.4973], ["Ga", 0.1674, 0.1667, 0.4971], ["Ga", 0.3291, 0.5, 0.4961], ["Ga", 0.4997, 0.8326, 0.4967], ["Ga", 0.4984, 0.3319, 0.4944], ["Ga", 0.6694, 0.6688, 0.4953], ["Ga", 0.8343, 0.0003, 0.4967], ["Ga", 0.665, 0.163, 0.4955], ["Ga", 0.8379, 0.5032, 0.4963], ["Ga", 0.9998, 0.8337, 0.4973], ["Ga", 0.9991, 0.3332, 0.4971], ["N", 0.0, 0.5, 0.4837], ["N", 0.1667, 0.8333, 0.4837], ["N", 0.0, 0.0, 0.4837], ["N", 0.1667, 0.3333, 0.4837], ["N", 0.3333, 0.6667, 0.4837], ["N", 0.3333, 0.1667, 0.4837], ["N", 0.5, 0.5, 0.4837], ["N", 0.6667, 0.8333, 0.4837], ["N", 0.5, 0.0, 0.4837], ["N", 0.6667, 0.3333, 0.4837], ["N", 0.8333, 0.6667, 0.4837], ["N", 0.8333, 0.1667, 0.4837], ["Ga", 0.0, 0.5, 0.4456], ["Ga", 0.1667, 0.8333, 0.4456], ["Ga", 0.0, 0.0, 0.4456], ["Ga", 0.1667, 0.3333, 0.4456], ["Ga", 0.3333, 0.6667, 0.4456], ["Ga", 0.3333, 0.1667, 0.4456], ["Ga", 0.5, 0.5, 0.4456], ["Ga", 0.6667, 0.8333, 0.4456], ["Ga", 0.5, 0.0, 0.4456], ["Ga", 0.6667, 0.3333, 0.4456], ["Ga", 0.8333, 0.6667, 0.4456], ["Ga", 0.8333, 0.1667, 0.4456], ["N", 0.1667, 0.6667, 0.4331], ["N", 0.3333, 1.0, 0.4331], ["N", 0.1667, 0.1667, 0.4331], ["N", 0.3333, 0.5, 0.4331], ["N", 0.5, 0.8333, 0.4331], ["N", 0.5, 0.3333, 0.4331], ["N", 0.6667, 0.6667, 0.4331], ["N", 0.8333, 1.0, 0.4331], ["N", 0.6667, 0.1667, 0.4331], ["N", 0.8333, 0.5, 0.4331], ["N", 0.0, 0.8333, 0.4331], ["N", 1.0, 0.3333, 0.4331], ["Ga", 0.1667, 0.6667, 0.395], ["Ga", 0.3333, 1.0, 0.395], ["Ga", 0.1667, 0.1667, 0.395], ["Ga", 0.3333, 0.5, 0.395], ["Ga", 0.5, 0.8333, 0.395], ["Ga", 0.5, 0.3333, 0.395], ["Ga", 0.6667, 0.6667, 0.395], ["Ga", 0.8333, 1.0, 0.395], ["Ga", 0.6667, 0.1667, 0.395], ["Ga", 0.8333, 0.5, 0.395], ["Ga", 0.0, 0.8333, 0.395], ["Ga", 1.0, 0.3333, 0.395], ["N", 0.0, 0.5, 0.3825], ["N", 0.1667, 0.8333, 0.3825], ["N", 0.0, 0.0, 0.3825], ["N", 0.1667, 0.3333, 0.3825], ["N", 0.3333, 0.6667, 0.3825], ["N", 0.3333, 0.1667, 0.3825], ["N", 0.5, 0.5, 0.3825], ["N", 0.6667, 0.8333, 0.3825], ["N", 0.5, 0.0, 0.3825], ["N", 0.6667, 0.3333, 0.3825], ["N", 0.8333, 0.6667, 0.3825], ["N", 0.8333, 0.1667, 0.3825], ["Ga", 0.0, 0.5, 0.3444], ["Ga", 0.1667, 0.8333, 0.3444], ["Ga", 0.0, 0.0, 0.3444], ["Ga", 0.1667, 0.3333, 0.3444], ["Ga", 0.3333, 0.6667, 0.3444], ["Ga", 0.3333, 0.1667, 0.3444], ["Ga", 0.5, 0.5, 0.3444], ["Ga", 0.6667, 0.8333, 0.3444], ["Ga", 0.5, 0.0, 0.3444], ["Ga", 0.6667, 0.3333, 0.3444], ["Ga", 0.8333, 0.6667, 0.3444], ["Ga", 0.8333, 0.1667, 0.3444], ["N", 0.1667, 0.6667, 0.3319], ["N", 0.3333, 1.0, 0.3319], ["N", 0.1667, 0.1667, 0.3319], ["N", 0.3333, 0.5, 0.3319], ["N", 0.5, 0.8333, 0.3319], ["N", 0.5, 0.3333, 0.3319], ["N", 0.6667, 0.6667, 0.3319], ["N", 0.8333, 1.0, 0.3319], ["N", 0.6667, 0.1667, 0.3319], ["N", 0.8333, 0.5, 0.3319], ["N", 0.0, 0.8333, 0.3319], ["N", 1.0, 0.3333, 0.3319], ["H", 0.3333, 1.0, 0.312], ["H", 0.1667, 0.1667, 0.312], ["H", 0.3333, 0.5, 0.312], ["H", 0.5, 0.8333, 0.312], ["H", 0.6667, 0.6667, 0.312], ["H", 0.6667, 0.1667, 0.312], ["H", 0.8333, 0.5, 0.312], ["H", 0.0, 0.8333, 0.312], ["H", 1.0, 0.3333, 0.312], ["Ga", 0.0069, 0.5058, 0.9984], ["Ga", 0.1667, 0.8344, 0.0079], ["Ga", 0.0077, 0.0025, 1.0], ["Ga", 0.1616, 0.3311, 0.9997], ["Ga", 0.3392, 0.6678, 0.9978], ["Ga", 0.3362, 0.1756, 0.0001], ["Ga", 0.501, 0.5005, 0.006], ["Ga", 0.6747, 0.8368, 0.9978], ["Ga", 0.497, 0.9998, 0.9982], ["Ga", 0.6743, 0.3396, 0.9985], ["Ga", 0.8347, 0.665, 0.999], ["Ga", 0.8298, 0.1664, 0.9969], ["N", 0.175, 0.6703, 0.0128], ["N", 0.3339, 0.0051, 0.0126], ["N", 0.1691, 0.1701, 0.0132], ["N", 0.3321, 0.4991, 0.0124], ["N", 0.505, 0.8363, 0.0108], ["N", 0.5069, 0.337, 0.0133], ["N", 0.6691, 0.6682, 0.0124], ["N", 0.8394, 0.0036, 0.0114], ["N", 0.6629, 0.1665, 0.0114], ["N", 0.8398, 0.5028, 0.0122], ["N", 0.9984, 0.8321, 0.0137], ["N", 0.9966, 0.3347, 0.0117], ["Ga", 0.1674, 0.6644, 0.0511], ["Ga", 0.3361, 0.0029, 0.0511], ["Ga", 0.1666, 0.1672, 0.0506], ["Ga", 0.3314, 0.4996, 0.0508], ["Ga", 0.5012, 0.8341, 0.0493], ["Ga", 0.5017, 0.3328, 0.0512], ["Ga", 0.6686, 0.6688, 0.0508], ["Ga", 0.8341, 0.0015, 0.0495], ["Ga", 0.6667, 0.1668, 0.0495], ["Ga", 0.8342, 0.5, 0.05], ["Ga", 0.9976, 0.8333, 0.0515], ["Ga", 0.9981, 0.3326, 0.0496], ["N", 0.0, 0.5, 0.0631], ["N", 0.1667, 0.8333, 0.0631], ["N", 0.0, 0.0, 0.0631], ["N", 0.1667, 0.3333, 0.0631], ["N", 0.3333, 0.6667, 0.0631], ["N", 0.3333, 0.1667, 0.0631], ["N", 0.5, 0.5, 0.0631], ["N", 0.6667, 0.8333, 0.0631], ["N", 0.5, 0.0, 0.0631], ["N", 0.6667, 0.3333, 0.0631], ["N", 0.8333, 0.6667, 0.0631], ["N", 0.8333, 0.1667, 0.0631], ["Ga", 0.0, 0.5, 0.1012], ["Ga", 0.1667, 0.8333, 0.1012], ["Ga", 0.0, 0.0, 0.1012], ["Ga", 0.1667, 0.3333, 0.1012], ["Ga", 0.3333, 0.6667, 0.1012], ["Ga", 0.3333, 0.1667, 0.1012], ["Ga", 0.5, 0.5, 0.1012], ["Ga", 0.6667, 0.8333, 0.1012], ["Ga", 0.5, 0.0, 0.1012], ["Ga", 0.6667, 0.3333, 0.1012], ["Ga", 0.8333, 0.6667, 0.1012], ["Ga", 0.8333, 0.1667, 0.1012], ["N", 0.1667, 0.6667, 0.1137], ["N", 0.3333, 1.0, 0.1137], ["N", 0.1667, 0.1667, 0.1137], ["N", 0.3333, 0.5, 0.1137], ["N", 0.5, 0.8333, 0.1137], ["N", 0.5, 0.3333, 0.1137], ["N", 0.6667, 0.6667, 0.1137], ["N", 0.8333, 1.0, 0.1137], ["N", 0.6667, 0.1667, 0.1137], ["N", 0.8333, 0.5, 0.1137], ["N", 0.0, 0.8333, 0.1137], ["N", 1.0, 0.3333, 0.1137], ["Ga", 0.1667, 0.6667, 0.1519], ["Ga", 0.3333, 1.0, 0.1519], ["Ga", 0.1667, 0.1667, 0.1519], ["Ga", 0.3333, 0.5, 0.1519], ["Ga", 0.5, 0.8333, 0.1519], ["Ga", 0.5, 0.3333, 0.1519], ["Ga", 0.6667, 0.6667, 0.1519], ["Ga", 0.8333, 1.0, 0.1519], ["Ga", 0.6667, 0.1667, 0.1519], ["Ga", 0.8333, 0.5, 0.1519], ["Ga", 0.0, 0.8333, 0.1519], ["Ga", 1.0, 0.3333, 0.1519], ["N", 0.0, 0.5, 0.1643], ["N", 0.1667, 0.8333, 0.1643], ["N", 0.0, 0.0, 0.1643], ["N", 0.1667, 0.3333, 0.1643], ["N", 0.3333, 0.6667, 0.1643], ["N", 0.3333, 0.1667, 0.1643], ["N", 0.5, 0.5, 0.1643], ["N", 0.6667, 0.8333, 0.1643], ["N", 0.5, 0.0, 0.1643], ["N", 0.6667, 0.3333, 0.1643], ["N", 0.8333, 0.6667, 0.1643], ["N", 0.8333, 0.1667, 0.1643], ["Ga", 0.0, 0.5, 0.2025], ["Ga", 0.1667, 0.8333, 0.2025], ["Ga", 0.0, 0.0, 0.2025], ["Ga", 0.1667, 0.3333, 0.2025], ["Ga", 0.3333, 0.6667, 0.2025], ["Ga", 0.3333, 0.1667, 0.2025], ["Ga", 0.5, 0.5, 0.2025], ["Ga", 0.6667, 0.8333, 0.2025], ["Ga", 0.5, 0.0, 0.2025], ["Ga", 0.6667, 0.3333, 0.2025], ["Ga", 0.8333, 0.6667, 0.2025], ["Ga", 0.8333, 0.1667, 0.2025], ["N", 0.1667, 0.6667, 0.2149], ["N", 0.3333, 1.0, 0.2149], ["N", 0.1667, 0.1667, 0.2149], ["N", 0.3333, 0.5, 0.2149], ["N", 0.5, 0.8333, 0.2149], ["N", 0.5, 0.3333, 0.2149], ["N", 0.6667, 0.6667, 0.2149], ["N", 0.8333, 1.0, 0.2149], ["N", 0.6667, 0.1667, 0.2149], ["N", 0.8333, 0.5, 0.2149], ["N", 0.0, 0.8333, 0.2149], ["N", 1.0, 0.3333, 0.2149], ["H", 0.3333, 1.0, 0.2348], ["H", 0.1667, 0.1667, 0.2348], ["H", 0.3333, 0.5, 0.2348], ["H", 0.5, 0.8333, 0.2348], ["H", 0.6667, 0.6667, 0.2348], ["H", 0.6667, 0.1667, 0.2348], ["H", 0.8333, 0.5, 0.2348], ["H", 0.0, 0.8333, 0.2348], ["H", 1.0, 0.3333, 0.2348], ["O", 0.2461, 0.0436, 0.7458], ["O", 0.8661, 0.8173, 0.8577], ["Ca", 0.6384, 0.2593, 0.6594], ["O", 0.5636, 0.9297, 0.8142], ["Y", 0.8218, 0.1605, 0.9221], ["O", 0.1475, 0.314, 0.5833], ["O", 0.6397, 0.1998, 0.9073], ["Ca", 0.218, 0.5067, 0.609], ["O", 0.1164, 0.8109, 0.5846], ["O", 0.1027, 0.1052, 0.8658], ["Y", 0.8783, 0.6733, 0.8296], ["O", 0.7738, 0.9473, 0.6248], ["O", 0.6626, 0.6325, 0.8091], ["O", 0.46, 0.9584, 0.5831], ["Y", 0.1644, 0.1323, 0.8221], ["O", 0.0768, 0.1816, 0.6388], ["O", 0.6342, 0.9498, 0.706], ["Y", 0.6961, 0.9825, 0.6639], ["O", 0.1467, 0.3219, 0.9645], ["Ca", 0.0974, 0.0537, 0.719], ["Ca", 0.3526, 0.369, 0.6629], ["O", 0.0916, 0.7551, 0.8402], ["O", 0.872, 0.1859, 0.871], ["Y", 0.8771, 0.8525, 0.9411], ["Ca", 0.9516, 0.6997, 0.7132], ["O", 0.3226, 0.7818, 0.7073], ["Ca", 0.3354, 0.1895, 0.8784], ["O", 0.6938, 0.8289, 0.9628], ["O", 0.816, 0.4652, 0.7287], ["Ca", 0.9249, 0.5755, 0.6125], ["O", 0.2438, 0.3604, 0.9131], ["O", 0.8484, 0.6755, 0.9642], ["O", 0.9157, 0.659, 0.7857], ["O", 0.3735, 0.4052, 0.6204], ["Ca", 0.4876, 0.8161, 0.7364], ["O", 0.9654, 0.0642, 0.917], ["O", 0.3411, 0.0053, 0.864], ["Ca", 0.576, 0.4525, 0.6042], ["O", 0.254, 0.024, 0.802], ["O", 0.6616, 0.8211, 0.7632], ["Y", 0.2281, 0.1966, 0.6065], ["O", 0.7254, 0.6606, 0.7106], ["O", 0.8044, 0.2188, 0.7711], ["O", 0.0147, 0.7822, 0.9183], ["Ca", 0.52, 0.833, 0.9409], ["O", 0.5246, 0.4174, 0.7503], ["Ca", 0.804, 0.3422, 0.8758], ["O", 0.2369, 0.0341, 0.6307], ["O", 0.2277, 0.7013, 0.6342], ["Y", 0.0706, 0.9753, 0.66], ["O", 0.1989, 0.2433, 0.7853], ["Y", 0.0608, 0.8841, 0.7765], ["Y", 0.7031, 0.8463, 0.8035], ["Ca", 0.7115, 0.6457, 0.7587], ["O", 0.0456, 0.5458, 0.9637], ["O", 0.3363, 0.8075, 0.9142], ["O", 0.5538, 0.0263, 0.6353], ["Y", 0.182, 0.1798, 0.9391], ["Y", 0.1766, 0.4879, 0.9384], ["O", 0.3584, 0.2126, 0.9656], ["Ca", 0.0933, 0.8716, 0.8755], ["O", 0.9743, 0.394, 0.9119], ["O", 0.9445, 0.851, 0.7424], ["O", 0.4146, 0.22, 0.5819], ["Ca", 0.1005, 0.3048, 0.8806], ["O", 0.945, 0.9707, 0.7997], ["O", 0.7677, 0.1419, 0.5804], ["O", 0.0143, 0.0267, 0.5836], ["O", 0.4495, 0.9831, 0.9626], ["Ca", 0.93, 0.1653, 0.6065], ["O", 0.573, 0.2744, 0.7933], ["Ca", 0.705, 0.6849, 0.6663], ["Y", 0.3719, 0.2222, 0.7695], ["Y", 0.8632, 0.8365, 0.603], ["O", 0.8146, 0.2111, 0.674], ["O", 0.3723, 0.6719, 0.5846], ["O", 0.9037, 0.7571, 0.639], ["Y", 0.5139, 0.1841, 0.9429], ["O", 0.2105, 0.4599, 0.6729], ["Ca", 0.8739, 0.5226, 0.9399], ["O", 0.5285, 0.7472, 0.653], ["Ca", 0.7431, 0.1795, 0.7185], ["O", 0.6804, 0.3581, 0.963], ["Ca", 0.6074, 0.1721, 0.5998], ["O", 0.1933, 0.1812, 0.6853], ["O", 0.0172, 0.4851, 0.5862], ["Ca", 0.3098, 0.8936, 0.8277], ["O", 0.4836, 0.0031, 0.7508], ["Y", 0.5542, 0.8455, 0.6089], ["O", 0.8783, 0.9561, 0.6794], ["O", 0.7077, 0.3755, 0.6207], ["Ca", 0.7927, 0.8995, 0.7202], ["Ca", 0.4949, 0.9761, 0.8877], ["O", 0.7456, 0.4585, 0.8458], ["O", 0.3456, 0.6519, 0.9627], ["Ca", 0.9806, 0.1741, 0.7676], ["Y", 0.0335, 0.2439, 0.6792], ["O", 0.5454, 0.1938, 0.7024], ["Y", 0.319, 0.6826, 0.6701], ["O", 0.0487, 0.9898, 0.9655], ["O", 0.9578, 0.1548, 0.7246], ["Y", 0.5966, 0.0895, 0.7853], ["O", 0.3026, 0.0772, 0.9195], ["O", 0.364, 0.3009, 0.8403], ["O", 0.7898, 0.6234, 0.5835], ["O", 0.6759, 0.9418, 0.9047], ["Y", 0.5643, 0.4133, 0.8228], ["Y", 0.3558, 0.9927, 0.7138], ["Y", 0.861, 0.9856, 0.8776], ["Y", 0.2191, 0.8659, 0.9364], ["O", 0.6746, 0.8011, 0.5809], ["O", 0.132, 0.8975, 0.6945], ["Y", 0.6142, 0.4197, 0.7122], ["Ca", 0.8109, 0.4261, 0.7706], ["O", 0.5828, 0.4441, 0.6705], ["Y", 0.2822, 0.8886, 0.6123], ["O", 0.7951, 0.1501, 0.9624]]}, "definitions": "The barrier for holes is the channel's valence edge less the insulator's, and that for electrons is the insulator's conduction edge less the channel's. By our own rule, the glass's valence edge passes over one filled level for every 20 anions, which in oxides usually puts it 0.2 to 0.7 eV under the highest, and with nitrogen can put it further. Its conduction edge passes over up to as many empty levels that are spread over fewer than ten atoms.", "run_times": ["r²SCAN and HSE06 on the channel's crystal (4 atoms): 11 s on 16 vCPUs (Intel Xeon).", "melt, quench and vibrations of the glass with PET-MAD, 6 runs (108 atoms): 1,524 to 2,472 s each on 4 vCPUs (AMD EPYC).", "r²SCAN relaxation of the glass in the DFT code, 6 runs (108 atoms): 68 to 1,044 s each on 16 vCPUs (AMD EPYC, Intel Xeon).", "levels of the glass in the DFT code, once with HSE06 and twice with dielectric-dependent PBE0, 6 runs (108 atoms): 237 to 652 s each on 16 vCPUs (AMD EPYC, Intel Xeon).", "melt and quench of the insulator on the channel with PET-MAD, 10 runs (285 atoms): 1,079 to 2,873 s each on 16 vCPUs (AMD EPYC, Intel Xeon).", "r²SCAN relaxation of the stack in the DFT code, 10 runs (375 atoms): 447 to 1,017 s each on 16 vCPUs (AMD EPYC, Intel Xeon)."]}